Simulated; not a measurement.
{"conductor": "OsSi (CsCl type)", "space_group": "Pm-3m (221)", "shape": "a free-standing (100) film with both faces ending in Si", "atoms_in_the_bare_cut's_repeat": "Os2Si3", "nominal_thickness_nm_at_r²SCAN's_lattice": 0.73, "series": ["The (100) films of OsSi (CsCl type) with both faces ending in Si", "Conductors' bare films of about 0.7 nm in thickness"], "about": "The ballistic conductance counts the channels that are open along the current, with the atoms at rest. It's the most that this perfect periodic structure could pass, with ideal contacts, and isn't a resistivity: a real line conducts far less once it's longer than a mean free path, and roughness can scatter its surface's states most.", "method": "Plane-wave PAW DFT in VASP, in r²SCAN, PBEsol, RPBE and PBEsol+SOC, at 450 eV, with the datasets Si and Os, about 15 Å of vacuum and no dipole correction. The structure is r²SCAN's, and in PBEsol and RPBE it's scaled evenly to that method's own bulk volume, without being relaxed again. PBEsol+SOC adds spin–orbit coupling to PBEsol's converged potential, without further self-consistency. The self-consistent run, which gives the work function, has a Gaussian smearing of 0.06 eV, and k-points that span 60 Å or more. In its fixed potential we took the bands and their slopes at 427 k-points in r²SCAN, on a mesh that is 2 times as fine near the Fermi level. Our own script then continued each level linearly across its cell of that mesh, found the chemical potential at 300 K, and averaged the number of open channels over the electrons' energies. The bulk's values are calculated likewise, along the same direction. The nominal thickness is that of a layer that holds the conductor's atoms at the bulk's mean volume for an atom. The excess energy is at 0 K, over as much of the bulk crystal as its atoms make, with the rest as diamond Si. That is a lower bound, as the conductor may form a richer compound before it can stand beside that element. 1 fΩ m² is 10⁻¹⁵ Ω m², and one quantum is 77.5 µS.", "structure_found_by": "It's a flat cut through the crystal. It keeps r²SCAN's bulk lattice along its plane, in the shortest repeat. PBEsol relaxed all its atoms, both as cut and from a shaken start with no symmetry. The shaken one ended no lower, to within 4 meV, so r²SCAN then relaxed the other. Longer repeats and other packings weren't searched, so it needn't be the lowest form, and a real film might reconstruct or break up. r²SCAN's relaxation has 0.1 eV of smearing, and k-points that span 40 Å or more. With those it also tried a start with parallel moments and one with mixed signs. Moments lowered it, but were all under 0.1 μB once it had relaxed again. r²SCAN's final run at that structure had no spin and a conductance along [010] of 0.97 per fΩ m². Another start ended 36 meV lower, with a largest moment of 0.20 μB and a conductance along [010] of 0.54 per fΩ m². We then relaxed it once more, from that other start, with the final run's settings, and with each stage taking the last one's density. It then lay 39 meV below the first of those two states. The results are all at this last structure, where the other methods start from its moments, and take a start from larger ones only if it ends over 3 meV lower. Another magnetic order may be lower still.", "tests": "Our sums gave free electrons' exact conductance within 1% in one, two and three dimensions, but they can miscount at a node or a small gap, usually upwards, unless the mesh there is very fine. Several metals' bulk conductances are within about 1% of those that a second code, our DFT code, gave by another method, and CoSi's and CuAl2's within 3%. A finer mesh moved most tested bulks' by at most about 1%. In seven films, of Cu, Ru, Mo, NiAl, MoP, CoSi and NbAs, a cutoff of 600 eV, 5 Å more vacuum, denser k-points or a finer mesh for the bands moved r²SCAN's conductance by at most 1.1%, its excess energy by 0.4% and its work function by 0.03 eV (0.7%). ", "lab_check": "The conductance hasn't been checked against measurements. The work functions missed our check, on 24 clean faces of ten elements, in films of 1.5 nm or more, against Derry, Kern and Worth's recommended values (as arXiv:1902.07811 quotes them). On average r²SCAN's were 0.28 eV (5.9%) off, PBEsol's 0.20 eV (4.2%) and RPBE's 0.41 eV (8.7%), mostly too low, where our mark was 5%. Their changes between faces were 38 to 43% off, against a mark of 35%, though about 89% had the right sign.", "doubts": ["Some of these results are doubtful; see the notes after them."], "results": {"r²SCAN": {"ballistic_conductance_along": {"[010]": {"in_quanta_of_2e2_over_h_per_nm_of_width": 4.97, "per_area_of_the_cross_section_per_fOhm_m2": 0.524, "the_bulk's_per_fOhm_m2": 0.434, "over_the_bulk's": 1.21, "quanta_with_the_chemical_potential_shifted_by_eV": {"-0.2": 5.17, "-0.1": 4.81, "+0.1": 5.42, "+0.2": 6.62}, "percent_in_the_up_spin": 34, "conductivity_over_the_bulk's_if_all_states_had_one_lifetime": 0.429}, "[011]": {"in_quanta_of_2e2_over_h_per_nm_of_width": 4.76, "per_area_of_the_cross_section_per_fOhm_m2": 0.502, "the_bulk's_per_fOhm_m2": 0.457, "over_the_bulk's": 1.1, "quanta_with_the_chemical_potential_shifted_by_eV": {"-0.2": 5.1, "-0.1": 4.66, "+0.1": 5.21, "+0.2": 6.25}, "percent_in_the_up_spin": 35, "conductivity_over_the_bulk's_if_all_states_had_one_lifetime": 0.429}}, "density_of_states_at_the_chemical_potential_per_eV_and_atom_of_the_conductor": 0.367, "the_bulk's_density_of_states": 0.127, "work_function_eV": 5.11, "excess_energy_eV_per_atom": 0.494, "excess_energy_per_nominal_surface_J_m2": 2.29, "moments_in_the_atoms'_spheres_muB": {"least": 0.0, "most": 0.21, "sum": 0.76}}, "PBEsol": {"lengths_scaled_by": 0.9995, "ballistic_conductance_along": {"[010]": {"in_quanta_of_2e2_over_h_per_nm_of_width": 9.34, "per_area_of_the_cross_section_per_fOhm_m2": 0.986, "the_bulk's_per_fOhm_m2": 0.445, "over_the_bulk's": 2.22, "quanta_with_the_chemical_potential_shifted_by_eV": {"-0.2": 10.1, "-0.1": 10.2, "+0.1": 7.72, "+0.2": 8.1}, "conductivity_over_the_bulk's_if_all_states_had_one_lifetime": 0.738}, "[011]": {"in_quanta_of_2e2_over_h_per_nm_of_width": 9.35, "per_area_of_the_cross_section_per_fOhm_m2": 0.987, "the_bulk's_per_fOhm_m2": 0.47, "over_the_bulk's": 2.1, "quanta_with_the_chemical_potential_shifted_by_eV": {"-0.2": 9.79, "-0.1": 10.1, "+0.1": 7.7, "+0.2": 7.74}, "conductivity_over_the_bulk's_if_all_states_had_one_lifetime": 0.738}}, "density_of_states_at_the_chemical_potential_per_eV_and_atom_of_the_conductor": 0.748, "the_bulk's_density_of_states": 0.135, "work_function_eV": 5.07, "excess_energy_eV_per_atom": 0.474, "excess_energy_per_nominal_surface_J_m2": 2.2, "moments_in_the_atoms'_spheres_muB": "none"}, "RPBE": {"lengths_scaled_by": 1.0104, "ballistic_conductance_along": {"[010]": {"in_quanta_of_2e2_over_h_per_nm_of_width": 9.03, "per_area_of_the_cross_section_per_fOhm_m2": 0.942, "the_bulk's_per_fOhm_m2": 0.456, "over_the_bulk's": 2.07, "quanta_with_the_chemical_potential_shifted_by_eV": {"-0.2": 9.67, "-0.1": 9.6, "+0.1": 7.22, "+0.2": 7.34}, "conductivity_over_the_bulk's_if_all_states_had_one_lifetime": 0.7}, "[011]": {"in_quanta_of_2e2_over_h_per_nm_of_width": 9.05, "per_area_of_the_cross_section_per_fOhm_m2": 0.944, "the_bulk's_per_fOhm_m2": 0.481, "over_the_bulk's": 1.97, "quanta_with_the_chemical_potential_shifted_by_eV": {"-0.2": 9.64, "-0.1": 9.62, "+0.1": 7.21, "+0.2": 7.2}, "conductivity_over_the_bulk's_if_all_states_had_one_lifetime": 0.7}}, "density_of_states_at_the_chemical_potential_per_eV_and_atom_of_the_conductor": 0.763, "the_bulk's_density_of_states": 0.145, "work_function_eV": 4.95, "excess_energy_eV_per_atom": 0.418, "excess_energy_per_nominal_surface_J_m2": 1.9, "moments_in_the_atoms'_spheres_muB": "none"}, "PBEsol+SOC": {"lengths_scaled_by": 0.9995, "ballistic_conductance_along": {"[010]": {"in_quanta_of_2e2_over_h_per_nm_of_width": 8.33, "per_area_of_the_cross_section_per_fOhm_m2": 0.879, "the_bulk's_per_fOhm_m2": 0.355, "over_the_bulk's": 2.48, "quanta_with_the_chemical_potential_shifted_by_eV": {"-0.2": 8.64, "-0.1": 9.0, "+0.1": 7.37, "+0.2": 8.14}, "conductivity_over_the_bulk's_if_all_states_had_one_lifetime": 0.94}, "[011]": {"in_quanta_of_2e2_over_h_per_nm_of_width": 7.88, "per_area_of_the_cross_section_per_fOhm_m2": 0.831, "the_bulk's_per_fOhm_m2": 0.342, "over_the_bulk's": 2.43, "quanta_with_the_chemical_potential_shifted_by_eV": {"-0.2": 8.3, "-0.1": 8.64, "+0.1": 6.9, "+0.2": 7.41}, "conductivity_over_the_bulk's_if_all_states_had_one_lifetime": 0.94}}, "density_of_states_at_the_chemical_potential_per_eV_and_atom_of_the_conductor": 0.715, "the_bulk's_density_of_states": 0.122}}, "agreement_on_the_conductance_per_area": {"[010]": {"range_across_methods_as_percent_of_their_mean": 55, "it_is": "above the bulk's in every method"}, "[011]": {"range_across_methods_as_percent_of_their_mean": 59, "it_is": "above the bulk's in every method"}}, "inside_the_film": {"about": "In r²SCAN. The shares of the conductance along [010] weigh each state by its projections on the atoms' spheres, which favour d orbitals.", "layers": 5, "spacings_of_the_top_layers_in_the_bulk_and_here_A": [[1.47, 1.44], [1.47, 1.486], [1.47, 1.486]], "percent_of_the_conductance_by_layer_from_the_top": [["Si", 20.1], ["Os", 27.8], ["Si", 4.1], ["Os", 27.8], ["Si", 20.1]]}, "structure_in_r²SCAN": {"repeat_A": [[2.9396, 0.0, 0.0], [0.0, 2.9396, 0.0]], "currents'_directions": {"[010]": [1.0, 0.0, 0.0], "[011]": [0.707, 0.707, 0.0]}, "atoms_A": [["Si", 1.47, 1.47, 7.525], ["Os", 2.94, 2.94, 8.964], ["Si", 1.47, 1.47, 10.45], ["Os", 2.94, 2.94, 11.936], ["Si", 1.47, 1.47, 13.375]], "their_moments_muB": [0.17, 0.21, 0.0, 0.21, 0.17]}, "notes_on_the_results": {"doubts": ["A start with moments didn't settle or gave no result, so a lower magnetic state may be missed.", "It has moments in r²SCAN, unlike the bulk in these runs. r²SCAN tends to overestimate a metal's moments, so they may be too large or spurious.", "The methods differ by over half on the largest moment, which is part of their spread.", "In r²SCAN two starts ended in different states of the spins, and this is the lowest that we found."]}, "run_times": ["r²SCAN relaxation of a bulk crystal, in VASP, 4 runs (2 atoms): 11 to 31 s each on 16 vCPUs (AMD EPYC, Intel Xeon).", "r²SCAN bands of a bulk crystal, in VASP (2 atoms): 184 s on 16 vCPUs (Intel Xeon).", "PBEsol relaxation of a bulk crystal, in VASP, 4 runs (2 atoms): 5 to 12 s each on 16 vCPUs (AMD EPYC, Intel Xeon).", "PBEsol bands of a bulk crystal, in VASP (2 atoms): 75 s on 16 vCPUs (AMD EPYC).", "RPBE relaxation of a bulk crystal, in VASP, 4 runs (2 atoms): 6 to 12 s each on 16 vCPUs (AMD EPYC, Intel Xeon).", "RPBE bands of a bulk crystal, in VASP (2 atoms): 102 s on 16 vCPUs (AMD EPYC).", "PBEsol bands with spin–orbit coupling of a bulk crystal, in VASP (2 atoms): 356 s on 16 vCPUs (AMD EPYC).", "PBEsol relaxation of a film, in VASP, 2 runs (5 atoms): 27 to 70 s each on 16 vCPUs (AMD EPYC, Intel Xeon).", "r²SCAN relaxation of a film, in VASP, 2 runs (5 atoms): 68 to 210 s each on 16 vCPUs (AMD EPYC).", "r²SCAN single point of a film, in VASP, 5 runs (5 atoms): 88 to 574 s each on 16 vCPUs (AMD EPYC, Intel Xeon).", "r²SCAN bands of a film, in VASP, 2 runs (5 atoms): 590 to 1,186 s each on 16 vCPUs (Intel Xeon).", "r²SCAN single point of a bulk crystal, in VASP, 2 runs (2 atoms): 27 to 41 s each on 16 vCPUs (AMD EPYC).", "PBEsol bands of a film, in VASP, 2 runs (5 atoms): 176 to 423 s each on 16 vCPUs (Intel Xeon).", "PBEsol single point of a bulk crystal, in VASP, 2 runs (2 atoms): 9 to 25 s each on 16 vCPUs (Intel Xeon).", "RPBE bands of a film, in VASP, 2 runs (5 atoms): 225 to 738 s each on 16 vCPUs (AMD EPYC).", "RPBE single point of a bulk crystal, in VASP, 2 runs (2 atoms): 9 to 28 s each on 16 vCPUs (AMD EPYC).", "PBEsol bands with spin–orbit coupling of a film, in VASP, 2 runs (5 atoms): 1,007 to 1,490 s each on 16 vCPUs (AMD EPYC, Intel Xeon).", "r²SCAN relaxation and then bands of a film, in VASP (5 atoms): 1,505 s on 16 vCPUs (Intel Xeon).", "PBEsol single point of a film, in VASP (5 atoms): 119 s on 16 vCPUs (AMD EPYC).", "RPBE single point of a film, in VASP (5 atoms): 193 s on 16 vCPUs (AMD EPYC)."]}